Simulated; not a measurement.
{"formula": "Li4CrGeO6", "space_group": "C2", "property": "effective masses", "method": {"name": "r²SCAN+U without spin–orbit coupling or phonons, as the bare bands' conductivity masses, averaged over each edge's carriers at 300 K", "program": "The DFT code and BoltzTraP2 26.3.1"}, "notes": ["A carrier's mass is the harmonic mean over directions.", "The distance to the next band is the least at one k-point, among the states within 0.1 eV of the edge.", "A density-of-states mass is that of one band with both spins which would hold as many carriers.", "The moments are held in their order, which a real crystal may have lost at 300 K. Another order, even of nearly the same energy, can halve or double a heavy mass.", "These masses can depend strongly on the U, and with the same U two codes differed by a quarter in one of our tests. Real carriers in such a crystal may hop as small polarons, which are left out.", "Coordinates of k are in the reciprocal axes of the conventional cell.", "The remaining notes are on the crystal's structure and ground state.", "r²SCAN+U can choose the wrong magnetic order, or give one to a crystal that really has none."], "caution": "Some of these results are doubtful; see the notes after them.", "structure": {"cell": {"a": 5, "b": 8.515, "c": 5.052, "beta": 110.17}, "sites": [["Li", "2a", 0, 0, 0], ["Li", "2a", 0, 0.3174, 0], ["Li", "2a", 0, 0.6722, 0], ["Li", "2b", 0, 0.168, 0.5], ["Cr", "2b", 0, 0.837, 0.5], ["Ge", "2b", 0, 0.4955, 0.5], ["O", "4c", 0.2141, 0.6604, 0.7248], ["O", "4c", 0.2441, 0.4804, 0.2769], ["O", "4c", 0.2495, 0.3438, 0.7259]], "relaxed_in": "r²SCAN+U (U = 1 eV on Cr)", "starting_structure": "a calculated one from the Open Quantum Materials Database"}, "values": {"electron_mass_mₑ": 8.0, "electron_masses_by_direction_mₑ": {"at 10° from [101]": 4.3, "along b": 12, "at 9° from [10−1]": 17}, "electron_density_of_states_mass_mₑ": 4.2, "effective_density_of_conduction_states_at_300_K_per_cm3": 2.2e+20, "conduction_bottom_at": "zone-boundary point k = (0, 1, 0)", "distance_to_the_next_conduction_band_of_its_spin_eV": 2.51, "distance_to_the_conduction_bottom_of_the_other_spin_eV": 1.55, "hole_mass_mₑ": 3.4, "hole_masses_by_direction_mₑ": {"along [101]": 2.4, "along b": 3.5, "along [10−1]": 5.6}, "hole_density_of_states_mass_mₑ": 2.3, "effective_density_of_valence_states_at_300_K_per_cm3": 8.5e+19, "valence_top_at": "zone-boundary point k = (0, 1, 0)", "distance_to_the_next_valence_band_of_its_spin_eV": 0.19, "distance_to_the_valence_top_of_the_other_spin_eV": 0.82}, "ground_state": {"method": "r²SCAN+U", "program": "dft", "energy_above_hull_meV_per_atom": 18, "magnetic_order": "ferromagnetic", "kind_of_order_is_decided_in_this_method": false}, "notes_on_the_results": {"notes": ["The gap of these bands, 0.85 eV, is well under HSE06's, 2.46, but HSE06 can overstate the gaps of such compounds, so either may be the nearer.", "The remaining notes are on the crystal's structure and ground state.", "The magnetic order is undecided, since the lowest states are too close to rank with confidence.", "The gap depends on the order: in r²SCAN+U and on the same k-points, another state, with opposed spins and no net moment, has a gap that is 0.23 eV wider.", "In our tests on oxides of tetravalent or pentavalent Cr, so narrow a gap in r²SCAN with a U was typically a quarter of HSE06's. So it may be several times too narrow, though the only one that we could set against measurement was too wide."], "on_the_method": {"known_error": "We have no test on magnets or on bands as narrow as its electrons' and holes', whose masses depend strongly on the functional and the U, and whose real carriers often hop as small polarons."}}, "run_times": {"this_property": ["r²SCAN+U single point with band energies, 4 runs (12 atoms, 448 k-points, spin-polarised): from 24 s (bands at 159 k-points) to 50 s (bands at 320 k-points) on 16 vCPUs (Intel Xeon), summing to 2.4 min.", "BoltzTraP2, band interpolation and Boltzmann transport (12 atoms, 3 bands, 407 irreducible k-points): 4 s on 4 vCPUs (AMD EPYC).", "Together these used 38 vCPU-minutes."]}}